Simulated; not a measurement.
{"series": "The ions of Ta(NtBu)X3, in the gas", "what_changes": "the ligand X", "about": "These values are gathered from the members' own records, and the series may have further members that aren't given here. A pair of members is compared in the methods that have both. The methods disagree on it if two put it in opposite orders, each by more than any stated margin, and it's otherwise too close to tell if one is within that margin. Signs are counted likewise. A percentage is null where the mean size is within the margin. Agreement between methods doesn't show that they're right.", "quantities": [{"quantity": "the vertical ionisation energy, in eV", "methods_and_checks": ["Single points in PySCF, in a triple-zeta basis with diffuse functions (quadruple zeta for CCSD(T)), on ωB97X-D3(BJ) structures, with a shared spin–orbit shift and, unless the value is vertical, zero-point energy. A member may never have been made. The check that follows covers only the members that are marked as within it. On 24 measured vertical ionisation energies of transition metals' compounds (d⁰ and d¹⁰ halides and oxides, metallocenes and two carbonyls), ωB97M-V is off by a mean of 0.22 eV (2.3%), which passes the limit of 5% that was set beforehand, as do its trends."], "members": [{"member": "Ta(NtBu)H3 (X = H)", "ωB97M-V": 9.54, "PBE0-D3(BJ)": 9.37, "r²SCAN-D4": 9.28, "B2GP-PLYP-D3(BJ)": 9.82, "CCSD(T)": 9.83}, {"member": "Ta(NtBu)F3 (X = F)", "ωB97M-V": 9.72, "PBE0-D3(BJ)": 9.56, "r²SCAN-D4": 9.4, "B2GP-PLYP-D3(BJ)": 9.93}, {"member": "Ta(NtBu)Cl3 (X = Cl)", "ωB97M-V": 9.61, "PBE0-D3(BJ)": 9.39, "r²SCAN-D4": 9.22, "B2GP-PLYP-D3(BJ)": 9.81}, {"member": "Ta(NtBu)Br3 (X = Br)", "ωB97M-V": 9.46, "PBE0-D3(BJ)": 9.16, "r²SCAN-D4": 8.96, "B2GP-PLYP-D3(BJ)": 9.57}, {"member": "Ta(NtBu)(NH2)3 (X = NH2, amido)", "ωB97M-V": 8.44, "PBE0-D3(BJ)": 8.23, "r²SCAN-D4": 7.99, "B2GP-PLYP-D3(BJ)": 8.62}, {"member": "Ta(NtBu)(NMe2)3 (X = NMe2, dimethylamido)", "ωB97M-V": 7.42, "PBE0-D3(BJ)": 6.96, "r²SCAN-D4": 6.69, "B2GP-PLYP-D3(BJ)": 7.13}, {"member": "Ta(NtBu)(NEtMe)3 (X = NEtMe, ethylmethylamido)", "ωB97M-V": 7.48, "PBE0-D3(BJ)": 7.03, "r²SCAN-D4": 6.77, "B2GP-PLYP-D3(BJ)": 7.35}, {"member": "Ta(NtBu)(NEt2)3 (X = NEt2, diethylamido)", "ωB97M-V": 7.31, "PBE0-D3(BJ)": 6.84, "r²SCAN-D4": 6.58, "B2GP-PLYP-D3(BJ)": 7.03}, {"member": "Ta(NtBu)(OH)3 (X = OH, hydroxo)", "ωB97M-V": 8.95, "PBE0-D3(BJ)": 8.8, "r²SCAN-D4": 8.7, "B2GP-PLYP-D3(BJ)": 9.14}], "agreement": {"margin": 0.05, "all methods": {"on_each_member's_sign": {"agree": 9, "disagree": 0}, "on_each_pair's_order": {"agree": 35, "disagree": 1}}, "PBE0-D3(BJ) against ωB97M-V": {"on_each_member's_sign": {"agree": 9, "disagree": 0}, "on_each_pair's_order": {"agree": 35, "disagree": 0, "too_close_to_tell": 1}, "mean_difference": -0.288, "mean_absolute_difference_as_percent_of_the_mean_size": 3.3, "mean_absolute_difference_in_changes_between_members_as_percent_of_their_mean_size": 13.3}, "r²SCAN-D4 against ωB97M-V": {"on_each_member's_sign": {"agree": 9, "disagree": 0}, "on_each_pair's_order": {"agree": 35, "disagree": 1}, "mean_difference": -0.482, "mean_absolute_difference_as_percent_of_the_mean_size": 5.6, "mean_absolute_difference_in_changes_between_members_as_percent_of_their_mean_size": 19.8}, "B2GP-PLYP-D3(BJ) against ωB97M-V": {"on_each_member's_sign": {"agree": 9, "disagree": 0}, "on_each_pair's_order": {"agree": 35, "disagree": 0, "too_close_to_tell": 1}, "mean_difference": 0.0522, "mean_absolute_difference_as_percent_of_the_mean_size": 2.4, "mean_absolute_difference_in_changes_between_members_as_percent_of_their_mean_size": 21.0}}}, {"quantity": "the adiabatic ionisation energy, in eV", "methods_and_checks": ["Single points in PySCF, in a triple-zeta basis with diffuse functions (quadruple zeta for CCSD(T)), on ωB97X-D3(BJ) structures, with a shared spin–orbit shift and, unless the value is vertical, zero-point energy. A member may never have been made. Each ion has the lowest form that any start reached. Other isomers weren't searched for, and may lie lower. The check that follows covers only the members that are marked as within it. On 23 measured adiabatic ionisation energies of transition metals' compounds (small oxides, carbonyls, Cp compounds and three monofluorides), ωB97M-V is off by a mean of 0.22 eV (2.9%), which passes the limit of 5% that was set beforehand, as do its trends."], "members": [{"member": "Ta(NtBu)H3 (X = H)", "note": "Ta(NtBu)H3⁺ has 1 new N–H contact at a bonding distance (1.03 Å). So this value isn't comparable with an intact ion's.", "ωB97M-V": 8.01, "PBE0-D3(BJ)": 7.98, "r²SCAN-D4": 8.05, "B2GP-PLYP-D3(BJ)": 8.26, "CCSD(T)": 8.28}, {"member": "Ta(NtBu)F3 (X = F)", "ωB97M-V": 9.14, "PBE0-D3(BJ)": 8.98, "r²SCAN-D4": 8.84, "B2GP-PLYP-D3(BJ)": 9.32}, {"member": "Ta(NtBu)Cl3 (X = Cl)", "ωB97M-V": 9.11, "PBE0-D3(BJ)": 8.91, "r²SCAN-D4": 8.77, "B2GP-PLYP-D3(BJ)": 9.27}, {"member": "Ta(NtBu)Br3 (X = Br)", "ωB97M-V": 9.01, "PBE0-D3(BJ)": 8.78, "r²SCAN-D4": 8.62, "B2GP-PLYP-D3(BJ)": 9.11}, {"member": "Ta(NtBu)(NH2)3 (X = NH2, amido)", "ωB97M-V": 7.68, "PBE0-D3(BJ)": 7.48, "r²SCAN-D4": 7.35, "B2GP-PLYP-D3(BJ)": 7.83}, {"member": "Ta(NtBu)(NMe2)3 (X = NMe2, dimethylamido)", "ωB97M-V": 7.1, "PBE0-D3(BJ)": 6.81, "r²SCAN-D4": 6.63, "B2GP-PLYP-D3(BJ)": 7.11}, {"member": "Ta(NtBu)(NEtMe)3 (X = NEtMe, ethylmethylamido)", "ωB97M-V": 6.96, "PBE0-D3(BJ)": 6.7, "r²SCAN-D4": 6.56, "B2GP-PLYP-D3(BJ)": 6.88}, {"member": "Ta(NtBu)(NEt2)3 (X = NEt2, diethylamido)", "ωB97M-V": 6.9, "PBE0-D3(BJ)": 6.66, "r²SCAN-D4": 6.51, "B2GP-PLYP-D3(BJ)": 6.8}, {"member": "Ta(NtBu)(OH)3 (X = OH, hydroxo)", "ωB97M-V": 8.05, "PBE0-D3(BJ)": 7.94, "r²SCAN-D4": 7.85, "B2GP-PLYP-D3(BJ)": 8.22}], "agreement": {"margin": 0.05, "all methods": {"on_each_member's_sign": {"agree": 9, "disagree": 0}, "on_each_pair's_order": {"agree": 33, "disagree": 0, "too_close_to_tell": 3}}, "PBE0-D3(BJ) against ωB97M-V": {"on_each_member's_sign": {"agree": 9, "disagree": 0}, "on_each_pair's_order": {"agree": 33, "disagree": 0, "too_close_to_tell": 3}, "mean_difference": -0.191, "mean_absolute_difference_as_percent_of_the_mean_size": 2.4, "mean_absolute_difference_in_changes_between_members_as_percent_of_their_mean_size": 8.6}, "r²SCAN-D4 against ωB97M-V": {"on_each_member's_sign": {"agree": 9, "disagree": 0}, "on_each_pair's_order": {"agree": 33, "disagree": 0, "too_close_to_tell": 3}, "mean_difference": -0.309, "mean_absolute_difference_as_percent_of_the_mean_size": 4.0, "mean_absolute_difference_in_changes_between_members_as_percent_of_their_mean_size": 14.7}, "B2GP-PLYP-D3(BJ) against ωB97M-V": {"on_each_member's_sign": {"agree": 9, "disagree": 0}, "on_each_pair's_order": {"agree": 34, "disagree": 0, "too_close_to_tell": 2}, "mean_difference": 0.0933, "mean_absolute_difference_as_percent_of_the_mean_size": 1.7, "mean_absolute_difference_in_changes_between_members_as_percent_of_their_mean_size": 13.1}}}, {"quantity": "the adiabatic electron affinity, in eV", "methods_and_checks": ["Single points in PySCF, in a triple-zeta basis with diffuse functions (quadruple zeta for CCSD(T)), on ωB97X-D3(BJ) structures, with a shared spin–orbit shift and, unless the value is vertical, zero-point energy. A member may never have been made. Each ion has the lowest form that any start reached. Other isomers weren't searched for, and may lie lower. The check that follows covers only the members that are marked as within it. On 36 measured adiabatic electron affinities of transition metals' compounds (mostly oxides and carbonyls, with only two halides), ωB97M-V is off by a mean of 0.20 eV (9.8%), which passes the limit of 12% that was set beforehand, as do its trends."], "members": [{"member": "Ta(NtBu)H3 (X = H)", "ωB97M-V": 0.82, "PBE0-D3(BJ)": 0.73, "r²SCAN-D4": 0.73, "B2GP-PLYP-D3(BJ)": 0.6, "CCSD(T)": 0.76}, {"member": "Ta(NtBu)F3 (X = F)", "ωB97M-V": 0.69, "PBE0-D3(BJ)": 0.62, "r²SCAN-D4": 0.64, "B2GP-PLYP-D3(BJ)": 0.55}, {"member": "Ta(NtBu)Cl3 (X = Cl)", "ωB97M-V": 1.26, "PBE0-D3(BJ)": 1.11, "r²SCAN-D4": 1.06, "B2GP-PLYP-D3(BJ)": 1.0}, {"member": "Ta(NtBu)Br3 (X = Br)", "ωB97M-V": 1.49, "PBE0-D3(BJ)": 1.32, "r²SCAN-D4": 1.26, "B2GP-PLYP-D3(BJ)": 1.18}, {"member": "Ta(NtBu)(NH2)3 (X = NH2, amido)", "note": "In ωB97M-V the anion lies above the neutral and a free electron, so it's at best metastable.", "ωB97M-V": -0.34, "PBE0-D3(BJ)": -0.39, "r²SCAN-D4": -0.36, "B2GP-PLYP-D3(BJ)": -0.48}, {"member": "Ta(NtBu)(NMe2)3 (X = NMe2, dimethylamido)", "note": "In ωB97M-V the anion lies above the neutral and a free electron, so it's at best metastable.", "ωB97M-V": -0.32, "PBE0-D3(BJ)": -0.38, "r²SCAN-D4": -0.34, "B2GP-PLYP-D3(BJ)": -0.55}, {"member": "Ta(NtBu)(NEtMe)3 (X = NEtMe, ethylmethylamido)", "note": "In ωB97M-V the anion lies above the neutral and a free electron, so it's at best metastable.", "ωB97M-V": -0.32, "PBE0-D3(BJ)": -0.39, "r²SCAN-D4": -0.35, "B2GP-PLYP-D3(BJ)": -0.56}, {"member": "Ta(NtBu)(NEt2)3 (X = NEt2, diethylamido)", "note": "In ωB97M-V the anion lies above the neutral and a free electron, so it's at best metastable.", "ωB97M-V": -0.3, "PBE0-D3(BJ)": -0.39, "r²SCAN-D4": -0.34, "B2GP-PLYP-D3(BJ)": -0.55}, {"member": "Ta(NtBu)(OH)3 (X = OH, hydroxo)", "note": "In ωB97M-V the anion lies above the neutral and a free electron, so it's at best metastable.", "ωB97M-V": -0.32, "PBE0-D3(BJ)": -0.35, "r²SCAN-D4": -0.31, "B2GP-PLYP-D3(BJ)": -0.44}], "agreement": {"margin": 0.05, "all methods": {"on_each_member's_sign": {"agree": 9, "disagree": 0}, "on_each_pair's_order": {"agree": 25, "disagree": 0, "too_close_to_tell": 11}}, "PBE0-D3(BJ) against ωB97M-V": {"on_each_member's_sign": {"agree": 9, "disagree": 0}, "on_each_pair's_order": {"agree": 26, "disagree": 0, "too_close_to_tell": 10}, "mean_difference": -0.0867, "mean_absolute_difference_as_percent_of_the_mean_size": 13.3, "mean_absolute_difference_in_changes_between_members_as_percent_of_their_mean_size": 6.1}, "r²SCAN-D4 against ωB97M-V": {"on_each_member's_sign": {"agree": 9, "disagree": 0}, "on_each_pair's_order": {"agree": 26, "disagree": 0, "too_close_to_tell": 10}, "mean_difference": -0.0744, "mean_absolute_difference_as_percent_of_the_mean_size": 11.8, "mean_absolute_difference_in_changes_between_members_as_percent_of_their_mean_size": 10.8}, "B2GP-PLYP-D3(BJ) against ωB97M-V": {"on_each_member's_sign": {"agree": 9, "disagree": 0}, "on_each_pair's_order": {"agree": 25, "disagree": 0, "too_close_to_tell": 11}, "mean_difference": -0.212, "mean_absolute_difference_as_percent_of_the_mean_size": 32.6, "mean_absolute_difference_in_changes_between_members_as_percent_of_their_mean_size": 8.9}}}, {"quantity": "the peak of the total cross section for ionisation by electrons, in Å²", "methods_and_checks": ["The binary-encounter-Bethe (BEB) model, on PySCF's Hartree–Fock orbitals with its threshold moved to DFT's ionisation energy, or on G₀W₀'s levels from ωB97X-D3(BJ). Both have core potentials beyond Ne. On 1 measured peak cross section of a transition metal's compound, BEB on Hartree–Fock's levels is off by 0.30 Å² (2.0%), but that is too few to judge."], "members": [{"member": "Ta(NtBu)H3 (X = H)", "BEB on Hartree–Fock's levels": 18.5, "BEB on G₀W₀'s levels": 20.4}, {"member": "Ta(NtBu)F3 (X = F)", "BEB on Hartree–Fock's levels": 18.2, "BEB on G₀W₀'s levels": 20.8}, {"member": "Ta(NtBu)Cl3 (X = Cl)", "BEB on Hartree–Fock's levels": 24.8, "BEB on G₀W₀'s levels": 28.1}, {"member": "Ta(NtBu)Br3 (X = Br)", "BEB on Hartree–Fock's levels": 27.3, "BEB on G₀W₀'s levels": 30.8}, {"member": "Ta(NtBu)(NH2)3 (X = NH2, amido)", "BEB on Hartree–Fock's levels": 25.3, "BEB on G₀W₀'s levels": 28.8}, {"member": "Ta(NtBu)(NMe2)3 (X = NMe2, dimethylamido)", "BEB on Hartree–Fock's levels": 40.2, "BEB on G₀W₀'s levels": 46.8}, {"member": "Ta(NtBu)(NEtMe)3 (X = NEtMe, ethylmethylamido)", "BEB on Hartree–Fock's levels": 47.8, "BEB on G₀W₀'s levels": 55.8}, {"member": "Ta(NtBu)(NEt2)3 (X = NEt2, diethylamido)", "BEB on Hartree–Fock's levels": 55.3}, {"member": "Ta(NtBu)(OH)3 (X = OH, hydroxo)", "BEB on Hartree–Fock's levels": 21.6, "BEB on G₀W₀'s levels": 24.8}], "agreement": {"BEB on G₀W₀'s levels against BEB on Hartree–Fock's levels": {"on_each_member's_sign": {"agree": 8, "disagree": 0}, "on_each_pair's_order": {"agree": 27, "disagree": 1}, "mean_difference": 4.07, "mean_absolute_difference_as_percent_of_the_mean_size": 14.6, "mean_absolute_difference_in_changes_between_members_as_percent_of_their_mean_size": 19.1}}}, {"quantity": "the mean static electronic polarisability, in Å³", "methods_and_checks": ["ωB97M-V without its VV10 term, in PySCF, with all electrons in x2c-TZVPPall and diffuse functions. The polarisability is the electronic part alone, from the dipole in small static fields. The check that follows covers only the members that are marked as within it. On 16 measured polarisabilities (of hydrides, halides, three metallocenes and OsO4), ωB97M-V is off by a mean of 0.31 Å³ (3.6%), which passes the limit of 6% that was set beforehand, as do its trends."], "members": [{"member": "Ta(NtBu)H3 (X = H)", "ωB97M-V": 15.7}, {"member": "Ta(NtBu)F3 (X = F)", "ωB97M-V": 14.4}, {"member": "Ta(NtBu)Cl3 (X = Cl)", "ωB97M-V": 21.0}, {"member": "Ta(NtBu)Br3 (X = Br)", "ωB97M-V": 24.4}, {"member": "Ta(NtBu)(NH2)3 (X = NH2, amido)", "ωB97M-V": 19.5}, {"member": "Ta(NtBu)(NMe2)3 (X = NMe2, dimethylamido)", "ωB97M-V": 31.2}, {"member": "Ta(NtBu)(NEtMe)3 (X = NEtMe, ethylmethylamido)", "ωB97M-V": 36.2}, {"member": "Ta(NtBu)(NEt2)3 (X = NEt2, diethylamido)", "ωB97M-V": 41.4}, {"member": "Ta(NtBu)(OH)3 (X = OH, hydroxo)", "ωB97M-V": 16.7}]}]}